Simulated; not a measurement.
{"reaction": "ZrCl4 → ZrCl3 + Cl", "what": "Loss of Cl from zirconium tetrachloride as a radical, in the gas", "about": "Each species is calculated as one uncharged molecule in vacuum, in its lowest form found, whatever its form in a real solid, liquid or vapour. Molecules are chosen to fill series, and some have never been made.", "series": ["Loss of Cl from MCl4 as a radical, in the gas", "Loss of X from ZrCl3X as a radical, in the gas", "Loss of X from ZrX4 as a radical, in the gas", "Loss of Cl from ZrCl3Z as a radical, in the gas", "Loss of Cl from ZrClZ3 as a radical, in the gas", "Loss of Cl from ZrClₙ(OH)₄₋ₙ as a radical, in the gas", "Loss of Cl from ZrClₙF₄₋ₙ as a radical, in the gas", "Loss of Cl from ZrClₙ(OMe)₄₋ₙ as a radical, in the gas", "Loss of Cl from ZrClₙ(NH2)₄₋ₙ as a radical, in the gas", "Loss of Cl from ZrClₙ(NMe2)₄₋ₙ as a radical, in the gas", "Loss of Cl from ZrClₙ(OiPr)₄₋ₙ as a radical, in the gas", "Loss of Cl from ZrClₙCp₄₋ₙ as a radical, in the gas", "Loss of Cl from ZrClₙ as a radical, in the gas"], "method": {"program": "The DFT code, in Gaussian basis sets, with all electrons and scalar relativity (X2C).", "structures": "Shapes, conformers and spins were searched with the learned potential OrbMol-v2. The lowest few of each spin were then relaxed in PBE0-D3(BJ), which also gave the harmonic vibrations. That used x2c-TZVPPall on C and H, and the energies' basis on other atoms.", "energies": "Single points on those structures, each with a search for lower electronic states, in x2c-TZVPPall (quadruple zeta from K on) with added diffuse functions, and with no counterpoise correction. Open shells are unrestricted, and so is a singlet where that lowers it. Each species has the spin that is lowest in ωB97M-V, which is the main method. ωB97M(2) is a double hybrid. Its second-order term can fail badly for a partly filled d shell, above all in the first row.", "CCSD(T)": "On restricted Hartree–Fock orbitals, in x2c-TZVPPall, plus MP2's change on going to x2c-QZVPPall with added diffuse functions. Hf to Hg instead have cc-pwCVTZ-PP and cc-pwCVQZ-PP, with core potentials. The valence is correlated, with any shells just under it, and the rest is frozen. It isn't extrapolated to a complete basis.", "thermal_terms": "An ideal gas at 1 bar, of rigid rotors with PBE0-D3(BJ)'s unscaled harmonic vibrations. The entropy of modes under about 100 cm⁻¹ is damped by Grimme's formula. Only one conformer counts, so entropies and free energies of floppy molecules are rough. All the methods share these terms, and the spin–orbit shift.", "charges_and_bond_orders": "Intrinsic charges and spin populations come from the DFT code's own form of intrinsic atomic orbitals, and bond orders are Wiberg–Mayer indices in similar orbitals.", "spin_orbit_coupling": "Its shift is that of self-consistent two-component PBE0, in a triple-zeta basis with spin–orbit core potentials on heavy atoms. A light degenerate radical has its first-order lowering instead, and a free F, Cl or Br atom has its hydride's shift plus that lowering (an atom's from the DFT code's built-in PBE atom)."}, "check_against_measurements": "This reaction counts as unchecked, as the check had too few cases like it. On 30 measured transition metals' bond enthalpies (nearly all to F, Cl or methyl, and none of them to Zr or Hf), ωB97M-V is off by a mean of 18 kJ/mol (4.8%), and passes the marks that were set beforehand.", "check_of_the_search": "Of 139 random reactions that were searched again, with 2.5 times the effort and other random starts, 0 of 263 species and 2 of 32 saddles came out over 4 kJ/mol lower. The largest fall in a barrier was 41 kJ/mol (13%). The reaction enthalpies moved by a mean of 0.1 kJ/mol (0.04%). That leaves out 1 whose repeat hadn't ended.", "products_less_reactants": {"enthalpy_at_298_K_kJ_per_mol": {"ωB97M-V": 473.1, "PBE0-D3(BJ)": 473.3, "r²SCAN-D4": 481.3, "ωB97M(2)": 473.0, "CCSD(T)": 469.7}, "agreement": "The 5 values agree on its sign. They span 12 kJ/mol, or 2% of ωB97M-V's.", "its_parts_kJ_per_mol": {"ωB97M-V electronic energy": 479.1, "spin–orbit shift": -3.8, "PBE0-D3(BJ) zero-point energy": -4.4, "heating to 298 K": 2.1}, "PBE0-D3(BJ)_entropy_at_298_K_J_per_mol_K": 144, "ωB97M-V_Gibbs_energy_at_1_bar_kJ_per_mol": {"298 K": 430, "500 K": 401, "700 K": 372}, "D3(BJ)_dispersion's_part_of_PBE0's_value_kJ_per_mol": 7.9}, "the_broken_bond_in_PBE0-D3(BJ)": {"ligand": "Cl", "distances_Å": {"Zr–Cl": 2.316}, "bond_order": 1.06, "relaxed_force_constant_N_per_m": 249, "ligand's_intrinsic_charge_e": -0.32, "ligand's_Bader_charge_e": -0.59, "electronic_energy_to_part_the_unrelaxed_fragments_kJ_per_mol": 502, "their_relaxation_afterwards_kJ_per_mol": {"the rest": -23, "the ligand": 0}}, "ceilings_on_the_rate": {"method": "A rough ceiling, as no path was searched: the equilibrium constant, times the rate at which the two products would rejoin if every collision of hard spheres 5 Å across did so, and at most kT/h. A barrier to rejoining, a change of spin or the need to line up makes the real rate lower, perhaps by powers of ten. It's the forward rate alone, in the high-pressure limit, so a small molecule at a reactor's pressure can be far slower, and a surface far faster. The rates aren't checked against measurements, and an error of 10 kJ/mol changes one 8-fold at 300 °C. The methods share their entropies, whose error can be tenfold too, and isn't in the spread.", "200 °C": {"log10_of_the_rate_per_s": {"ωB97M-V": -34.9, "PBE0-D3(BJ)": -34.9, "r²SCAN-D4": -35.8, "ωB97M(2)": -34.9, "CCSD(T)": -34.5}, "spread_across_methods_in_powers_of_ten": 1.3, "in_ωB97M-V": {"set_by": "the products' parting", "ΔH_kJ_per_mol": 473, "log10_of_the_prefactor_of_exp(−ΔH/RT)_per_s": 17.4}}, "300 °C": {"log10_of_the_rate_per_s": {"ωB97M-V": -25.8, "PBE0-D3(BJ)": -25.8, "r²SCAN-D4": -26.5, "ωB97M(2)": -25.8, "CCSD(T)": -25.5}, "spread_across_methods_in_powers_of_ten": 1.1, "in_ωB97M-V": {"set_by": "the products' parting", "ΔH_kJ_per_mol": 473, "log10_of_the_prefactor_of_exp(−ΔH/RT)_per_s": 17.3}}, "400 °C": {"log10_of_the_rate_per_s": {"ωB97M-V": -19.4, "PBE0-D3(BJ)": -19.4, "r²SCAN-D4": -20.0, "ωB97M(2)": -19.4, "CCSD(T)": -19.1}, "spread_across_methods_in_powers_of_ten": 0.9, "in_ωB97M-V": {"set_by": "the products' parting", "ΔH_kJ_per_mol": 473, "log10_of_the_prefactor_of_exp(−ΔH/RT)_per_s": 17.3}}}, "species": [{"species": "ZrCl4", "name": "zirconium tetrachloride", "formula": "Cl4Zr", "spin": "singlet", "starts_relaxed": {"by the learned potential": 16, "by DFT, until clearly higher": 3}, "in_PBE0-D3(BJ)": {"bonds_to_the_centre": [{"ligand": "Cl", "count": 4, "distances_Å": {"Zr–Cl": 2.316}, "bond_order": 1.06, "relaxed_force_constant_N_per_m": 249, "ligand's_intrinsic_charge_e": -0.32}], "angles_degrees": {"Cl–Zr–Cl": [109, 110]}, "centre's_charge_e": {"intrinsic": 1.26, "Bader": 2.37}, "dipole_moment_D": 0.0, "highest_filled_level_eV": -9.71, "orbital_gap_eV": 7.02, "zero_point_energy_kJ_per_mol": 13.0, "entropy_at_298_K_J_per_mol_K": 363, "strongest_harmonic_infrared_bands_[cm⁻¹,km/mol]": [[105, 8], [427, 352]], "atoms_Å": "Zr 0.000 0.000 0.000; Cl 0.553 -2.246 0.125; Cl 0.096 0.698 -2.206; Cl 1.498 1.234 1.263; Cl -2.144 0.314 0.816"}}, {"species": "ZrCl3", "name": "zirconium trichloride", "formula": "Cl3Zr", "spin": "doublet", "⟨S²⟩_in_ωB97M-V": 0.751, "starts_relaxed": {"by the learned potential": 16, "by DFT, until clearly higher": 5}, "in_PBE0-D3(BJ)": {"bonds_to_the_centre": [{"ligand": "Cl", "count": 3, "distances_Å": {"Zr–Cl": 2.327}, "bond_order": 1.03, "relaxed_force_constant_N_per_m": 235, "ligand's_intrinsic_charge_e": -0.36}], "angles_degrees": {"Cl–Zr–Cl": [120]}, "centre's_charge_e": {"intrinsic": 1.07, "Bader": 1.92}, "centre's_intrinsic_spin_population": 1.05, "dipole_moment_D": 0.0, "highest_filled_level_eV": -6.25, "orbital_gap_eV": 3.61, "zero_point_energy_kJ_per_mol": 8.6, "entropy_at_298_K_J_per_mol_K": 342, "strongest_harmonic_infrared_bands_[cm⁻¹,km/mol]": [[423, 245]], "atoms_Å": "Zr 0.000 0.000 0.000; Cl 0.529 -2.262 0.126; Cl -2.108 0.664 -0.728; Cl 1.581 1.598 0.600"}}, {"species": "Cl", "name": "chlorine atom", "formula": "Cl", "smiles": "[Cl]", "spin": "doublet", "⟨S²⟩_in_ωB97M-V": 0.752}], "run_times": ["search over shapes, conformers and spins, with the learned potential OrbMol-v2, 2 runs (4 to 5 atoms): 11 to 15 s each on 4 vCPUs (AMD EPYC).", "PBE0-D3(BJ) relaxations and vibrations, in the DFT code, 3 runs (1 to 5 atoms): 5 to 356 s each on 4 vCPUs (AMD EPYC, Intel Xeon).", "single points in four functionals, with PBE0's charges and bond orders, in the DFT code, 3 runs (1 to 5 atoms): 7 to 59 s each on 4 vCPUs (AMD EPYC, Intel Xeon).", "PBE0 single points without and with spin–orbit coupling, in the DFT code, 3 runs (2 to 5 atoms): 3 to 27 s each on 4 vCPUs (AMD EPYC).", "CCSD(T) in a triple-zeta basis, and MP2 in a quadruple-zeta one, in the DFT code, 2 runs (4 to 5 atoms): 30 to 82 s each on 8 vCPUs (AMD EPYC).", "CCSD(T) in a triple-zeta basis, and MP2 in a quadruple-zeta one, in the DFT code (1 atoms): 4 s on 4 vCPUs (AMD EPYC).", "PBE0-D3(BJ) single points of the two unrelaxed fragments, in the DFT code (4 atoms): 8 s on 4 vCPUs (AMD EPYC)."]}